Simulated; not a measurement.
{"material": "amorphous Ge₇Te₅₅Se₃₈", "family": "infrared chalcogenide glasses", "design": {"base": "Te", "second": "Se", "second_percent": 38, "third": "Ge", "third_percent": 7, "fourth": null, "fourth_percent": 0}, "nominal_atomic_percent": {"Ge": 7.0, "Se": 38.0, "Te": 55.0}, "method": "One cell of this glass, which learned potentials quenched from the melt and DFT then relaxed. One cell's values scatter about the glass's. The melts were cooled under a load, which was chosen to bring six trial glasses near their measured densities. So fast a quench leaves more disorder than a real glass has, and the composition may really crystallise or unmix. VASP then calculated the cells in r²SCAN+rVV10 at one k-point, without spin. A cell counts as relaxed if no force is over 0.15 eV/Å. A learned potential proposes how the ions follow a strain or a field, and directions in which it slides are pinned. That can leave one cell's modulus a fifth too high. The moduli are Voigt's averages, an upper bound. Neighbours are counted within 0.4 Å of the sum of their covalent radii but not across four-membered rings, and their means are over the atoms. The mean bond length averages each kind of bond's median. The formation energy is from the elements' crystals and molecules, whose runs had their own cutoff and k-meshes, with no correction. The electrons' responses are plain r²SCAN's. The spectrum is of independent electrons on a finer mesh, with the empty bands raised by HSE06's shift. Tauc's line is fitted where α is 100,000 to 400,000 per cm. The index is at 1550 nm, from that spectrum alone. The index leaves out the defects' absorption, below the Tauc gap or under 0.25 eV in r²SCAN. A nearly gapless cell's index can be a fifth from the others'.", "check_against_measurements": {"summary": "Against measurements on chalcogenide films and glasses, this method's mean error, and its root-mean-square error in a change, were: density 3% low and 4% (32 cases, and 1 with no value); Young's modulus 14% low and 20% (32 cases); index 7% high and 11% (18 cases); dielectric constant κ 4% high and 24% (8 cases, and 2 with no value); Tauc gap 22% low and 29% (27 cases). Over amorphous materials of all sorts, they were 1% high and 2% for 50 bond lengths, and 1% high and 13% for 53 coordination numbers. Between like materials the Tauc gap did no better than predicting no change. There were too few cases to judge dielectric constant κ. No formation energy or thermal conductivity was compared.", "properties": {"density": {"bar": "met", "least_change_taken_as_resolved": "10%"}, "Young's modulus": {"bar": "missed, with an error in a change of 20%, against a bar of 13% and 44% for predicting no change", "least_change_taken_as_resolved": "22%"}, "refractive index": {"bar": "missed, with an error in a change of 11%, against a bar of 3.5% and 22% for predicting no change", "least_change_taken_as_resolved": "13%"}, "mean bond length": {"bar": "missed, with an error in a change of 2.7% among films, against a bar of 2% and 22% for predicting no change", "least_change_taken_as_resolved": "4%"}, "mean coordination number": {"bar": "missed, with an error in a change of 13% (15% among films), against a bar of 10% and 69% for predicting no change", "least_change_taken_as_resolved": "17%"}}, "failed": {"Tauc gap, between like materials": "an error in a change of 29%, against a bar of 9% and 24% for predicting no change"}}, "atoms_in_the_cell": {"Ge": 7, "Se": 38, "Te": 55}, "density_g_per_cm3": 5.118, "youngs_modulus_gpa": 18.916, "mean_coordination": 2.28, "mean_bond_length_angstrom": 2.629, "formation_energy_ev_per_atom": 0.057, "bulk_modulus_gpa": 14.055, "shear_modulus_gpa": 7.414, "failures": [], "structure_from_the_learned_potential": {"cubic_cell_side_angstrom": 14.919, "positions_angstrom": {"Ge": [[0.686, 4.317, 2.311], [7.842, 4.832, 7.054], [13.635, 2.545, 8.407], [4.865, 8.831, 12.198], [8.814, 7.65, 6.273], [10.325, 2.876, 8.576], [2.235, 8.252, 14.091]], "Se": [[12.052, 3.945, 7.385], [2.036, 6.229, 2.011], [10.318, 14.45, 4.119], [1.961, 5.447, 12.591], [2.569, 9.266, 11.805], [6.01, 10.905, 12.275], [8.503, 4.27, 9.241], [1.849, 8.282, 5.979], [13.86, 11.127, 4.245], [14.577, 8.388, 6.873], [10.505, 5.968, 2.59], [3.57, 1.147, 6.666], [4.712, 7.631, 14.218], [13.658, 12.564, 14.892], [5.778, 11.353, 4.782], [13.119, 0.181, 8.229], [9.374, 1.16, 7.258], [8.91, 9.052, 4.389], [4.835, 14.672, 14.581], [1.536, 2.75, 3.869], [10.326, 12.906, 8.763], [5.779, 1.494, 10.984], [9.725, 5.491, 5.762], [0.536, 3.496, 0.068], [6.255, 7.702, 10.584], [6.647, 6.876, 6.928], [9.319, 9.312, 12.398], [9.187, 10.723, 1.018], [13.432, 2.997, 10.734], [8.054, 12.576, 0.126], [11.774, 11.382, 3.213], [0.75, 3.177, 7.471], [10.642, 6.11, 10.749], [9.82, 8.876, 8.06], [6.574, 3.092, 6.085], [9.625, 11.809, 10.73], [13.658, 6.964, 0.502], [2.787, 10.782, 14.599]], "Te": [[2.71, 11.133, 2.175], [2.732, 0.144, 0.979], [6.462, 11.278, 9.635], [8.519, 0.219, 9.472], [14.645, 6.416, 10.277], [2.613, 5.928, 9.894], [14.0, 1.414, 0.333], [3.907, 2.014, 2.885], [4.915, 8.989, 5.246], [7.193, 14.3, 5.089], [8.127, 7.191, 2.707], [13.525, 14.216, 5.843], [1.186, 13.202, 13.478], [7.123, 4.932, 0.656], [3.625, 1.873, 12.421], [10.616, 2.037, 4.047], [5.895, 13.079, 1.481], [2.427, 11.94, 8.416], [11.913, 9.326, 12.538], [1.291, 14.176, 5.142], [0.414, 8.879, 9.255], [4.522, 3.29, 7.834], [11.044, 1.623, 10.722], [13.77, 9.94, 0.133], [13.46, 2.167, 4.281], [12.413, 11.158, 8.614], [12.252, 6.534, 12.792], [7.661, 11.735, 6.562], [4.425, 5.318, 2.811], [11.843, 8.044, 1.904], [11.772, 13.613, 1.982], [1.227, 14.852, 9.824], [5.529, 5.278, 10.425], [9.331, 5.034, 13.885], [3.013, 6.028, 6.82], [11.4, 12.542, 12.488], [8.514, 8.57, 14.697], [2.043, 2.891, 9.766], [13.644, 12.278, 10.738], [5.063, 8.138, 2.605], [3.175, 13.529, 11.305], [5.217, 14.255, 7.159], [7.421, 3.005, 12.405], [4.322, 9.904, 8.618], [4.046, 4.426, 13.545], [6.811, 1.124, 2.605], [7.316, 3.856, 3.285], [1.847, 11.527, 5.673], [9.797, 1.509, 0.739], [14.759, 0.606, 12.468], [11.701, 7.273, 8.76], [11.646, 3.222, 14.596], [0.391, 9.578, 2.694], [8.439, 0.597, 13.395], [13.38, 4.879, 3.484]]}}, "structure_relaxed_by_dft": {"cubic_cell_side_angstrom": 15.06, "positions_angstrom": {"Ge": [[1.087, 4.538, 2.363], [7.497, 4.881, 6.96], [13.75, 2.61, 8.199], [5.104, 8.425, 12.34], [8.548, 7.762, 6.324], [10.405, 3.265, 8.511], [2.331, 7.497, 13.845]], "Se": [[12.226, 4.218, 7.306], [2.269, 6.544, 1.799], [10.826, 15.012, 4.361], [2.26, 5.191, 12.7], [2.904, 8.859, 11.759], [6.303, 10.453, 12.675], [8.355, 4.429, 9.162], [1.386, 8.38, 6.488], [14.246, 11.41, 4.162], [14.438, 9.011, 7.549], [10.764, 6.171, 2.88], [4.311, 0.1, 7.352], [4.856, 7.251, 14.383], [13.948, 12.552, 14.869], [5.41, 12.042, 4.938], [13.012, 0.308, 7.964], [9.419, 1.64, 7.058], [8.879, 9.178, 4.446], [4.507, 14.386, 14.966], [2.487, 3.406, 3.918], [10.048, 13.306, 8.942], [5.485, 0.635, 11.75], [9.486, 5.604, 5.859], [0.811, 3.45, 0.248], [6.406, 7.403, 10.61], [6.335, 6.975, 6.806], [9.319, 9.462, 12.5], [9.386, 10.719, 0.989], [13.67, 2.949, 10.564], [8.268, 12.495, 15.038], [11.912, 11.386, 3.849], [0.964, 2.722, 7.584], [10.615, 6.133, 10.616], [9.394, 9.055, 8.176], [6.148, 3.311, 5.745], [9.275, 12.188, 10.853], [13.785, 7.019, 0.357], [2.496, 10.887, 14.627]], "Te": [[2.479, 11.173, 2.05], [3.238, 14.83, 2.08], [6.149, 11.646, 10.294], [7.787, 1.091, 9.022], [14.706, 6.895, 11.245], [2.498, 5.786, 9.479], [14.179, 1.551, 0.657], [4.513, 2.207, 2.675], [5.005, 9.545, 5.221], [7.143, 14.983, 4.81], [8.33, 7.273, 2.727], [13.835, 14.539, 5.697], [1.276, 13.365, 14.179], [7.478, 4.831, 0.716], [3.398, 1.682, 12.862], [11.529, 2.283, 3.755], [6.13, 12.942, 1.464], [2.305, 11.771, 8.523], [11.917, 9.641, 12.458], [1.589, 14.702, 5.697], [15.011, 9.365, 10.004], [4.596, 2.533, 7.749], [11.223, 2.154, 10.729], [13.95, 9.942, 14.994], [14.239, 2.384, 4.556], [12.193, 11.874, 8.754], [12.234, 6.693, 12.612], [7.985, 12.398, 4.334], [4.262, 6.096, 3.419], [12.12, 8.115, 1.942], [11.309, 13.353, 2.367], [1.0, 14.981, 10.174], [5.198, 5.235, 10.023], [9.365, 4.574, 13.711], [1.421, 5.824, 6.86], [11.229, 12.56, 12.67], [8.785, 8.515, 14.822], [2.047, 2.652, 10.101], [13.179, 13.364, 10.853], [5.325, 8.545, 2.6], [2.51, 13.124, 11.509], [6.708, 13.927, 7.867], [7.285, 2.44, 12.585], [4.5, 10.113, 8.713], [4.42, 4.195, 13.685], [7.215, 0.772, 2.096], [8.217, 3.38, 2.911], [2.286, 12.066, 5.668], [10.242, 1.118, 0.342], [14.833, 0.671, 13.071], [11.405, 7.65, 8.745], [11.869, 3.25, 14.736], [0.139, 9.539, 2.576], [9.117, 0.338, 13.014], [14.009, 5.084, 3.699]]}}, "run_times": ["melt and quench on a learned NEP in LAMMPS, and an anneal on PET-MAD-S 1.6, 6 runs (100 atoms): 1,054 to 1,641 s each on 4 vCPUs (AMD EPYC).", "r²SCAN+rVV10 relaxation in VASP, 6 runs (100 atoms): 1,083 to 4,272 s each on 16 vCPUs (AMD EPYC, Intel Xeon).", "a step, with no result, 4 runs: 128 to 287 s each on 16 vCPUs (AMD EPYC).", "r²SCAN+rVV10 elastic constants in VASP, 6 runs (100 atoms): 1,410 to 2,484 s each on 16 vCPUs (AMD EPYC).", "HSE06 levels in VASP, 4 runs (100 atoms): 193 to 305 s each on 16 vCPUs (AMD EPYC, Intel Xeon).", "r²SCAN optical spectrum in VASP, 4 runs (100 atoms): 527 to 966 s each on 16 vCPUs (AMD EPYC, Intel Xeon)."]}